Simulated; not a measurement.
{"step": "dmap* → CH3N(CH3)CH2C(CH3)O* + H*", "covered_by": "Si*, 16 in the cell, or 15.3 a nm²", "abbreviations": {"dmap": "1-dimethylamino-2-propoxide, C5H12NO"}, "face": "δ-Ni₂Si(100)", "about": "Part of a network of reactions for the thermal atomic layer deposition of Ni2Si on itself. The slab was cut from the crystal at rev-vdW-DF2's lattice (a = 5.016, b = 3.715, c = 7.040 Å), and is 6.9 Å thick, with its lowest 44% of atoms held and Ni outermost. In rev-vdW-DF2 it had the lowest surface energy, by only 1 to 3%, of 57 endings of 9 low-index faces that aren't polar, each in its smallest cell, at chemical potentials midway between those of the film's equilibria with its two neighbouring solids. In rev-vdW-DF2's tests of this slab with Cl, CO and an adatom, a finer k-mesh than the energies' moved an energy of adsorption by up to 0.007 eV (0.5%), a wider cell (where the site was the same) by 0.009 eV (0.7%), and more held layers by 0.07 eV (5.0%), where the percentages are of those energies' mean size. The film is taken to be this form of the crystal, though it may grow in another, or be amorphous.", "method": "Plane-wave PAW DFT in our DFT code. rev-vdW-DF2 made the structures and vibrations, from starts that learned potentials proposed, and r²SCAN+rVV10, optB88-vdW and RPBE are single points on those structures. optB88-vdW is close kin to rev-vdW-DF2, so their agreement shows little. RPBE has no dispersion, so it binds large fragments too weakly, to the slab and to each other. A star marks what is adsorbed. Energies are electronic, with no zero-point energy unless they say so. PET-MAD ran with D3 dispersion. The slab is Ni48Si24, with its lowest 32 atoms held, in a cell of 1.05 nm² by 27.5 Å, with a dipole correction. Its k-mesh is 2×2 shifted for structures and 3×3 for energies, which are extrapolated from a Gaussian smearing of 0.2 eV. Each energy had a search for lower electronic states. rev-vdW-DF2's also tested for a magnet, and the other methods have spin only where it found one. In a bond or a structure the slab's atoms are marked (s) and the layer's (l), and z is from the slab's highest atom under the layer alone. Atoms count as bonded within 1.22 times the sum of their covalent radii plus 0.1 Å, and hollows of different stacking aren't told apart. Wavenumbers are with the slab held still, so by the reduced mass the stretch of a bond to one of its atoms is too low, by up to about half where that atom is much the lighter. The layer is held still too, so the stretch of a heavy atom's bond to one of its light atoms can be several times too low. The layer serves as the surface. Its atoms stay near their places in the lowest arrangement found in which all touch the slab, and none of the slab's moves by over about 1.8 Å. Each energy is taken against that layer alone. Whatever the equation names is added to the whole layer. Whether such a layer would form, or last at a process's temperature, isn't tested here. Each reactant and product is at its lowest found, in a cell of its own with the whole layer.", "the_layer_alone_in_rev-vdW-DF2": {"copies_by_their_bonds": {"Si to 3 Ni and 2 Si": 5, "Si to 1 Ni": 4, "Si to 2 Ni": 3, "Si to 2 Ni and 1 Si": 2, "Si to 3 Ni and 3 Si": 1, "Si to 3 Ni": 1}, "contacts_of_bonding_length_between_copies": {"Si–Si": 23}}, "search": "The learned potential PET-MAD began 18 scans and 40 guesses with the bonds half made, and refined the lowest. DFT tried 2 of its lowest paths, and a lower one may exist. Moves between sites are taken to be faster than the step.", "known_errors": ["Against 15 barriers of small molecules on Ru, Rh, Ir and NiAl, derived from measurements (three are those of functionals that match molecular beams, one of them RPBE), the mean absolute error was 0.41 eV (46% of the mean size) in rev-vdW-DF2, 0.50 (55%) in r²SCAN+rVV10, 0.35 (39%) in optB88-vdW and 0.16 (18%) in RPBE. On average rev-vdW-DF2 put the 7 from the gas 0.56 eV (77%) too low, the 5 splittings on the surface 0.29 eV (31%) too low and the 3 recombinations 0.28 eV (22%) too high. In rev-vdW-DF2, 29 differences between them of over 0.2 eV (0.87 on average) were 58% off, and 86% had the right sign. So rev-vdW-DF2 missed our pass mark (0.2 eV and 25%, with differences under 50% off and 85% right in sign). RPBE met it. Trends between faces are barely tested. No measured case had a halogen, a precursor or a large ligand, or was on Mo or a silicide.", "That check is of clean faces. Among spectators only two values were checked, water's binding among O on Ru and CO's barrier to burning among O on Rh (with 0.44 of a layer, against the measured 0.5), and the mean absolute error was 0.18 eV (20% of the mean size) in rev-vdW-DF2, 0.33 (37%) in r²SCAN+rVV10, 0.18 (21%) in optB88-vdW and 0.27 (30%) in RPBE. These are too few for a pass.", "A lower arrangement may exist. A fragment that is no step's reactant has seldom had such a start.", "Of 161 random states and tops on covered faces, a search twice as long from another seed found one lower by over 0.1 eV for 29 (18%), by 1.12 eV at most, and only a higher one for 25. It found one for 1 of the 2 that had none.", "In 14 random cases with no spin in the narrower cells, VASP's r²SCAN+rVV10 gave the saddles' heights over their two ends within 0.008 eV of this program's on average (1.0% of their mean size), and 0.04 eV at worst."], "outcome": "The top is a saddle that was converged on DFT's forces, with a negative curvature along its mode. DFT relaxations from its two sides gave the structures before and after it. Those could stop at 0.05 eV/Å, so either may be a shelf and no true minimum.", "top_above_the_reactants_eV": {"covered": {"rev-vdW-DF2": 2.04, "r²SCAN+rVV10": 1.93, "optB88-vdW": 2.09, "RPBE": 2.04, "range": "0.16 eV, 8% of their mean size (0.16 eV without RPBE)"}, "clean": {"rev-vdW-DF2": 1.1, "r²SCAN+rVV10": 1.14, "optB88-vdW": 1.17, "RPBE": 1.19}}, "top_above_the_products_eV": {"covered": {"rev-vdW-DF2": 1.9, "r²SCAN+rVV10": 1.64, "optB88-vdW": 2.04, "RPBE": 1.66, "range": "0.40 eV, 22% of their mean size (0.40 eV without RPBE)"}, "clean": {"rev-vdW-DF2": 0.58, "r²SCAN+rVV10": 0.6, "optB88-vdW": 0.56, "RPBE": 0.76}}, "reaction_energy_eV": {"covered": {"rev-vdW-DF2": 0.14, "r²SCAN+rVV10": 0.29, "optB88-vdW": 0.05, "RPBE": 0.39, "range": "0.34 eV, 156% of their mean size (0.24 eV without RPBE)", "signs": "agree"}, "clean": {"rev-vdW-DF2": 0.53, "r²SCAN+rVV10": 0.53, "optB88-vdW": 0.61, "RPBE": 0.43}}, "rise_of_the_top_from_the_clean_face_eV": {"rev-vdW-DF2": 0.92, "r²SCAN+rVV10": 0.94, "optB88-vdW": 0.85, "RPBE": 0.78, "range": "0.16 eV, 18% of their mean size (0.09 eV without RPBE)", "signs": "agree"}, "rates": {"about": "By transition-state theory, at kT/h over the highest in free energy of the top and the two sides, with no tunnelling, diffusion or count of equivalent paths. Where two fragments meet, a constant is per site, and is to be multiplied by both coverages. The adsorbate's atoms vibrate harmonically on a rigid slab, with imaginary modes and those under 50 cm⁻¹ raised to that, which understates the entropy of what is loosely bound. They leave out the layer's own vibrations and the entropy of its arrangements.", "°C": [200, 300, 400], "forward": {"rev-vdW-DF2_zero_point_change_to_the_top_eV": -0.24, "rev-vdW-DF2_prefactor_over_the_top_at_300_°C_per_s": "1.1e+13", "log10_rate_constant_per_s": {"rev-vdW-DF2": [-6.2, -2.8, -0.3], "r²SCAN+rVV10": [-5.1, -1.8, 0.4], "optB88-vdW": [-6.8, -3.2, -0.7], "RPBE": [-6.3, -2.8, -0.4], "range": [1.7, 1.4, 1.1], "range_without_RPBE": [1.7, 1.4, 1.1]}}, "backward": {"rev-vdW-DF2_zero_point_change_to_the_top_eV": -0.11, "rev-vdW-DF2_prefactor_over_the_top_at_300_°C_per_s": "4.4e+13", "log10_rate_constant_per_s": {"rev-vdW-DF2": [-5.5, -2.1, 0.3], "r²SCAN+rVV10": [-2.7, 0.2, 2.3], "optB88-vdW": [-6.9, -3.3, -0.7], "RPBE": [-2.9, 0.1, 2.2], "range": [4.2, 3.5, 3.0], "range_without_RPBE": [4.2, 3.5, 3.0]}}}, "in_rev-vdW-DF2": {"apart": {"dmap*": "O to 1 Si; N to 1 Si", "CH3N(CH3)CH2C(CH3)O*": "C to 1 Si; O to 1 Si; N to 1 Si", "H*": "H to 1 Si"}, "along_the_path": {"before": {"eV_against_the_top_on_the_structures_mesh": -2.08, "parting_C5–H6_Å": 1.11, "bonded": "O to 1 Si; N to 1 Si"}, "top": {"eV_against_the_top_on_the_structures_mesh": 0.0, "parting_C5–H6_Å": 1.95, "bonded": "H to 1 Si; O to 1 Si; N to 1 Si"}, "after": {"eV_against_the_top_on_the_structures_mesh": -0.52, "parting_C5–H6_Å": 3.94, "bonded": "H to 1 Si; O to 1 Si; N to 1 Si"}}, "at_the_top": {"bonds_to_the_slab_Å": {"H6–Si(l)": [1.64], "O7–Si(l)": [1.71], "N11–Si(l)": [2.15]}, "own_bonds_Å": {"C1–C5": 1.49, "C5–O7": 1.38, "C5–C8": 1.51, "C8–N11": 1.51, "N11–C12": 1.48, "N11–C16": 1.48}, "bader_charge_e": -1.28, "bader_charges_e": {"C1": 0.03, "C5": 0.47, "O7": -1.34, "C8": 0.26, "N11": -1.05, "C12": 0.27, "C16": 0.28}, "work_function_eV": {"the_layer_alone": 4.84, "with_it": 3.63}, "moment_of_the_cell_μB": 0.72, "wavenumbers_cm-1": "454i 71 95 102 128 156 178 192 225 272 280 307 326 378 436 464 481 579 644 760 804 891 898 927 942 953 994 1038 1073 1112 1137 1178 1200 1204 1277 1318 1348 1377 1398 1408 1413 1416 1425 1429 1438 1447 2853 2883 2917 2923 2933 2967 2996 3015 3015 3025 3054", "structure_Å": "C1 0.00 0.00 5.28; H2 1.04 0.35 5.48; H3 -0.59 0.18 6.19; H4 0.05 -1.08 5.10; C5 -0.58 0.70 4.10; H6 -1.95 -0.57 3.53; O7 0.03 0.37 2.91; C8 -0.89 2.17 4.21; H9 -0.21 2.73 3.54; H10 -0.70 2.52 5.25; N11 -2.29 2.63 3.87; C12 -2.35 4.11 3.94; H13 -2.07 4.46 4.95; H14 -3.38 4.44 3.70; H15 -1.65 4.54 3.21; C16 -3.22 2.08 4.89; H17 -3.18 0.98 4.86; H18 -4.24 2.42 4.68; H19 -2.90 2.44 5.88; Si(l) -2.41 -1.65 2.38; Si(l) -1.06 0.39 1.60; Si(l) -2.84 1.95 1.90"}}, "notes": ["The top's structure and vibrations were found without spin. Its single point has spin, which lowers it by 0.03 eV in rev-vdW-DF2."], "doubts": ["Some of these results are doubtful; see the notes after them."], "notes_on_the_results": {"doubts": ["CH3N(CH3)CH2C(CH3)O* moves an atom of the slab or the layer by 0.88 Å, so it doesn't simply lie on the face as that was cut.", "The top has a force of 0.37 eV/Å in the run that gave its energy."]}, "run_times": ["a search for a fragment's layers with the learned potential PET-MAD (97 atoms): 3,870 s on 16 vCPUs (AMD EPYC).", "anneals by molecular dynamics, and relaxations with a learned potential, and not DFT (88 atoms): 92 s on one shared H100.", "relaxations with a learned potential, and not DFT (88 atoms): 1 s on one shared H100.", "rev-vdW-DF2 relaxation of a slab in our DFT code, 5 runs (88 atoms): 44 to 98 s each on 16 vCPUs (AMD EPYC).", "rev-vdW-DF2 single point on a slab in our DFT code, with a search for lower electronic states, 4 runs (88 to 107 atoms): 26 to 1,015 s each on 16 vCPUs (AMD EPYC, Intel Xeon).", "a search for a fragment's poses with the learned potential PET-MAD (107 atoms): 986 s on 16 vCPUs (AMD EPYC).", "a search for a step's saddles with the learned potential PET-MAD (107 atoms): 1,334 s on 16 vCPUs (AMD EPYC).", "rev-vdW-DF2 search for a saddle and its ends in our DFT code, with the learned potential PET-MAD choosing the steps (107 atoms): 1,318 s on 16 vCPUs (Intel Xeon).", "r²SCAN+rVV10 single point on a slab in our DFT code, with a search for lower electronic states (88 atoms): 171 s on 16 vCPUs (AMD EPYC).", "optB88-vdW single point on a slab in our DFT code, with a search for lower electronic states (88 atoms): 98 s on 16 vCPUs (Intel Xeon).", "RPBE single point on a slab in our DFT code, with a search for lower electronic states (88 atoms): 87 s on 16 vCPUs (Intel Xeon).", "r²SCAN+rVV10 single point on a slab in our DFT code, with a search for lower electronic states (107 atoms): 2,600 s on 32 vCPUs (Intel Xeon).", "optB88-vdW single point on a slab in our DFT code, with a search for lower electronic states (107 atoms): 309 s on 32 vCPUs (Intel Xeon).", "RPBE single point on a slab in our DFT code, with a search for lower electronic states (107 atoms): 312 s on 32 vCPUs (Intel Xeon).", "rev-vdW-DF2 force constants of an adsorbate by finite differences in our DFT code, 4 runs (107 atoms): 426 to 1,425 s each on 16 vCPUs (AMD EPYC, Intel Xeon)."]}